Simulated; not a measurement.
{"material": "amorphous Si₀.₇Mg₀.₃O₁.₀₃N₀.₄₄ on monolayer MoS₂", "family": "amorphous insulators on monolayer channels", "design": {"channel": "MoS2", "host": "Si", "guest": "Mg", "share": 0.3, "nitrogen": 0.3}, "what": "one periodic stack of amorphous Si₀.₇Mg₀.₃O₁.₀₃N₀.₄₄ and monolayer MoS₂, with two interfaces", "formula": "Mg17Mo12H8N26O60S24Si39", "method": "A stack is periodic, with one perfect trigonal prismatic sheet of 12 formula units between the two faces of a film of the insulator. The film was melted and quenched alone by the learned potential PET-MAD, with every mass set to 25 u, and four hydrogens on each face, which extra anions balance (two H₂O in an oxide). Restraints kept it within 21 Å, the anions apart, and each hydrogen on an anion near its face. That potential, with D3's dispersion, laid the sheet on the film and set the stack's height. Then r²SCAN+rVV10 relaxed its atoms for up to about eight steps at Γ, and r²SCAN at one other k-point lined up the sheet and the film's middle by the potentials at their atoms. The insulator's edges are medians over 6 cells of the glass alone, which PET-MAD quenched and r²SCAN relaxed. They are from PBE0 with 1/ε∞ of exact exchange, in one snapshot of PET-MAD's zero-point and 300 K vibrations. The sheet is cut from the 2H crystal, as r²SCAN+rVV10 relaxes that. Its edges are the free sheet's in HSE06, each moved as spin–orbit coupling moves r²SCAN's. The code is our DFT code, but for the crystal, the spin–orbit shifts and the glass's ε∞, which are VASP's.", "check_against_measurements": {"summary": "This method failed its check, against 20 barriers for holes by photoemission on MoS₂ and WS₂ of one or more layers. A change of insulator was 1.31 eV off (root mean square), where 0.5 was allowed and predicting no change gives 1.28. The values were 1.0 eV off, and the worst, one each of TiO₂ and ZnO, 2.5 eV. Three changes of channel on silica were 0.95 eV off, against 0.57. Six conduction edges by internal photoemission were from 0.4 eV too low to 1.4 eV too high. These figures are from before hydrogen was tethered to the anions in the melt. The channel's gap, which the barrier for electrons subtracts, is unchecked, as are the density, the permittivity and the bonds.", "properties": {}}, "caveats": ["The barriers rest on the dipoles of the film's faces, which the potential and the assumed amount of hydrogen set, and the standard errors leave that out. The potential feels no long-range field, and nothing keeps a film unpolarised. So a stack's barriers are for the film's middle, between faces whose own can differ by 2 eV. An insulator that is grown on a sheet may meet it quite differently, and its screening of the sheet's gap isn't included.", "A stack has a gap if r²SCAN gives it over 0.3 eV at its one k-point. The others are averaged in, and the mean is unsound if they are the majority.", "By our own rule, a cell is partly crystallised if its cations' strongest Bragg peak is over half a perfect crystal's. Glassy ones have 0.15 to 0.4 of it, and some lie between.", "The hybrid's gaps of these glasses can miss those of real films by about 2 eV either way. Silica's is 9.9 eV against a measured 8.9 (Afanas'ev and Stesmans, 2000).", "The quick quench leaves defects in some films, such as molecules of water, or silicon with under four anions."], "against_photoemission": "This very pair wasn't compared. In the check's SiO₂ on monolayer MoS₂, the insulator's conduction edge over the channel's valence edge is 1.41 eV above one group's measured value. In the check's SiO₂ on multilayer MoS₂, the insulator's conduction edge over the channel's valence edge is 0.97 eV above one group's measured value. Nitrogen moves the valence edge, and this design may miss by another amount.", "this_stack": {"electron_barrier_ev": 2.559, "hole_barrier_ev": 1.594, "r2scan_gap_at_one_k_point_ev": 0.002}, "mean_of_all_stacks": {"electron_barrier_ev": 2.548, "hole_barrier_ev": 1.61, "percent_with_a_gap": 68.75}, "partly_crystallised": false, "strongest_bragg_peak_of_the_cations": 0.229, "closest_pair_across_without_hydrogen": {"atoms": "S–Mg", "angstrom": 2.62}, "hydrogens_on_no_anion": 0, "quench_ps": 15.0, "structure_from_learned_potential": {"lattice_angstrom": [[11.0, 0.0, 0.0], [-5.5, 9.526, 0.0], [0.0, 0.0, 27.391]], "sites_fractional": [["Mo", 0.1649, 0.665, 0.0556], ["S", 0.8311, 0.3335, 0.9981], ["S", 0.8329, 0.3326, 0.1116], ["Mo", 0.3309, 0.9986, 0.0544], ["S", 0.9997, 0.6656, 0.9993], ["S", 0.9987, 0.6667, 0.1122], ["Mo", 0.1643, 0.1654, 0.0534], ["S", 0.8314, 0.8314, 0.9976], ["S", 0.8314, 0.833, 0.111], ["Mo", 0.329, 0.4976, 0.0541], ["S", 0.9969, 0.1657, 0.9968], ["S", 0.9984, 0.166, 0.1104], ["Mo", 0.4983, 0.8343, 0.0547], ["S", 0.164, 0.4999, 0.9977], ["S", 0.1633, 0.4969, 0.1112], ["Mo", 0.4984, 0.3323, 0.0546], ["S", 0.164, 0.9975, 0.9972], ["S", 0.1628, 0.9986, 0.11], ["Mo", 0.6663, 0.6653, 0.0546], ["S", 0.3324, 0.3327, 0.9971], ["S", 0.3304, 0.3329, 0.1102], ["Mo", 0.8305, 0.9988, 0.0539], ["S", 0.4983, 0.666, 0.9989], ["S", 0.4971, 0.6652, 0.1109], ["Mo", 0.6656, 0.1667, 0.0548], ["S", 0.331, 0.8316, 0.9981], ["S", 0.3319, 0.8337, 0.1118], ["Mo", 0.8326, 0.4992, 0.0555], ["S", 0.4988, 0.166, 0.9978], ["S", 0.4981, 0.1657, 0.1112], ["Mo", 0.9976, 0.8314, 0.0545], ["S", 0.6665, 0.4989, 0.9985], ["S", 0.6645, 0.4989, 0.1118], ["Mo", 0.9977, 0.3327, 0.0539], ["S", 0.664, 0.0007, 0.998], ["S", 0.6654, 0.0001, 0.1115], ["O", 0.8492, 0.2928, 0.5961], ["Si", 0.2299, 0.4782, 0.4482], ["O", 0.9283, 0.3438, 0.4001], ["N", 0.8244, 0.914, 0.3369], ["Si", 0.0787, 0.9113, 0.2579], ["O", 0.0241, 0.6011, 0.244], ["O", 0.8969, 0.2706, 0.4898], ["O", 0.0003, 0.5235, 0.5521], ["Si", 0.0547, 0.9419, 0.7321], ["O", 0.4604, 0.3814, 0.8292], ["N", 0.2863, 0.9332, 0.4758], ["N", 0.3573, 0.1426, 0.6675], ["N", 0.6521, 0.6477, 0.2703], ["Si", 0.8625, 0.2004, 0.4328], ["N", 0.9828, 0.0329, 0.7517], ["O", 0.1178, 0.8034, 0.3957], ["Si", 0.0164, 0.4344, 0.598], ["Si", 0.6425, 0.3877, 0.4796], ["O", 0.3072, 0.2944, 0.7371], ["Si", 0.4987, 0.1277, 0.6866], ["O", 0.9068, 0.0071, 0.5724], ["Si", 0.0259, 0.97, 0.5521], ["O", 0.5716, 0.6675, 0.3726], ["Si", 0.85, 0.3828, 0.3571], ["Si", 0.7362, 0.8943, 0.857], ["Si", 0.2417, 0.4965, 0.2453], ["N", 0.2698, 0.5199, 0.385], ["N", 0.0253, 0.4233, 0.8664], ["O", 0.4047, 0.4111, 0.5986], ["O", 0.1526, 0.0595, 0.4137], ["N", 0.6796, 0.9312, 0.2659], ["O", 0.2003, 0.3154, 0.4581], ["Si", 0.3948, 0.8002, 0.6969], ["O", 0.839, 0.8212, 0.8564], ["O", 0.5622, 0.2277, 0.4624], ["Mg", 0.751, 0.0666, 0.323], ["O", 0.284, 0.4885, 0.6631], ["O", 0.5891, 0.7749, 0.8267], ["Si", 0.0701, 0.5711, 0.297], ["Si", 0.6718, 0.5103, 0.3838], ["Si", 0.761, 0.8395, 0.2773], ["O", 0.7128, 0.3838, 0.3817], ["N", 0.691, 0.4338, 0.5987], ["Si", 0.9203, 0.4888, 0.8527], ["Si", 0.7803, 0.6539, 0.8616], ["O", 0.0781, 0.9536, 0.6725], ["Mg", 0.1588, 0.5279, 0.8016], ["O", 0.6658, 0.867, 0.9097], ["Mg", 0.0619, 0.0576, 0.3422], ["O", 0.1707, 0.0313, 0.584], ["Mg", 0.3205, 0.8435, 0.3552], ["N", 0.3536, 0.5432, 0.7902], ["Mg", 0.3214, 0.7644, 0.4741], ["Si", 0.4889, 0.7031, 0.7809], ["N", 0.1241, 0.536, 0.4692], ["O", 0.1737, 0.2177, 0.6439], ["N", 0.8902, 0.5994, 0.8867], ["O", 0.7577, 0.7913, 0.6603], ["O", 0.7092, 0.8512, 0.4334], ["N", 0.0409, 0.5138, 0.6514], ["Si", 0.1039, 0.1466, 0.4513], ["N", 0.7006, 0.0889, 0.4092], ["O", 0.2162, 0.0218, 0.7542], ["O", 0.9063, 0.2205, 0.7489], ["N", 0.1871, 0.8785, 0.2242], ["Mg", 0.5225, 0.6639, 0.9016], ["O", 0.167, 0.0913, 0.272], ["Mg", 0.56, 0.1658, 0.3972], ["N", 0.1174, 0.4476, 0.2927], ["O", 0.4224, 0.7929, 0.7562], ["Si", 0.3421, 0.1683, 0.7312], ["O", 0.3639, 0.5119, 0.2957], ["O", 0.9575, 0.1239, 0.4278], ["O", 0.7918, 0.2611, 0.3179], ["O", 0.2245, 0.3462, 0.2239], ["O", 0.5157, 0.7858, 0.6668], ["O", 0.7654, 0.3506, 0.8332], ["Si", 0.2129, 0.4174, 0.3358], ["N", 0.8141, 0.0495, 0.8272], ["O", 0.6352, 0.63, 0.5605], ["Mg", 0.9877, 0.2232, 0.8517], ["N", 0.1182, 0.3663, 0.581], ["N", 0.5068, 0.1997, 0.7435], ["O", 0.3082, 0.1615, 0.1932], ["Si", 0.6568, 0.8078, 0.6955], ["O", 0.5334, 0.3998, 0.5196], ["Mg", 0.4793, 0.0618, 0.5077], ["Si", 0.5646, 0.4623, 0.5768], ["O", 0.0006, 0.5861, 0.8028], ["O", 0.171, 0.2959, 0.8229], ["Si", 0.3318, 0.4234, 0.8348], ["N", 0.8138, 0.6809, 0.3803], ["O", 0.7095, 0.9432, 0.7316], ["O", 0.6095, 0.489, 0.4392], ["Si", 0.4327, 0.6567, 0.4014], ["Si", 0.2361, 0.9626, 0.4231], ["O", 0.5408, 0.921, 0.4882], ["N", 0.8163, 0.4749, 0.4889], ["Si", 0.5099, 0.496, 0.292], ["O", 0.1212, 0.4778, 0.7342], ["Mg", 0.1122, 0.2474, 0.7508], ["Si", 0.188, 0.5644, 0.6831], ["N", 0.9603, 0.5595, 0.3422], ["O", 0.0764, 0.0637, 0.5019], ["Mg", 0.778, 0.8057, 0.5921], ["Si", 0.2815, 0.2365, 0.2395], ["O", 0.6327, 0.575, 0.8881], ["O", 0.5824, 0.157, 0.5648], ["N", 0.4007, 0.6065, 0.4625], ["O", 0.4302, 0.9566, 0.6854], ["O", 0.937, 0.7999, 0.5537], ["O", 0.0403, 0.8477, 0.3161], ["N", 0.2733, 0.6392, 0.2144], ["O", 0.6501, 0.2108, 0.6589], ["N", 0.911, 0.873, 0.2418], ["Mg", 0.3996, 0.4868, 0.7202], ["Si", 0.9614, 0.4568, 0.4936], ["Si", 0.9797, 0.7222, 0.3594], ["Si", 0.1921, 0.7298, 0.2337], ["O", 0.8128, 0.4766, 0.7343], ["O", 0.4381, 0.347, 0.2615], ["Si", 0.2443, 0.3701, 0.6167], ["O", 0.9802, 0.772, 0.7449], ["N", 0.4553, 0.8204, 0.398], ["O", 0.1581, 0.2575, 0.3436], ["O", 0.2177, 0.7288, 0.2998], ["O", 0.3605, 0.0282, 0.3798], ["Si", 0.8465, 0.0541, 0.7646], ["O", 0.5498, 0.4455, 0.3424], ["Mg", 0.5505, 0.5866, 0.4928], ["Mg", 0.6333, 0.3687, 0.7824], ["Si", 0.74, 0.7935, 0.3811], ["O", 0.3446, 0.4984, 0.8863], ["Si", 0.602, 0.9243, 0.4343], ["Si", 0.8954, 0.6168, 0.766], ["O", 0.5758, 0.6722, 0.7358], ["Mg", 0.8612, 0.5945, 0.555], ["Mg", 0.9303, 0.1881, 0.556], ["O", 0.7672, 0.5934, 0.8042], ["Si", 0.6841, 0.2743, 0.6017], ["Si", 0.1993, 0.0821, 0.6407], ["Mg", 0.9063, 0.3755, 0.709], ["H", 0.6216, 0.9163, 0.2356], ["H", 0.8986, 0.8877, 0.206], ["H", 0.7106, 0.6217, 0.2485], ["H", 0.2821, 0.0622, 0.1995], ["H", 0.7615, 0.2606, 0.8309], ["H", 0.0918, 0.4627, 0.8954], ["H", 0.5272, 0.4414, 0.8559], ["H", 0.8802, 0.5849, 0.9232]]}, "structure_after_r2scan": {"lattice_angstrom": [[11.0, 0.0, 0.0], [-5.5, 9.526, 0.0], [0.0, 0.0, 27.391]], "sites_fractional": [["Mo", 0.1605, 0.6626, 0.0558], ["S", 0.8251, 0.33, 0.9981], ["S", 0.8268, 0.329, 0.1124], ["Mo", 0.3253, 0.9959, 0.0549], ["S", 0.9937, 0.6622, 0.9996], ["S", 0.9932, 0.6635, 0.1128], ["Mo", 0.1593, 0.1629, 0.054], ["S", 0.8258, 0.8288, 0.9977], ["S", 0.8253, 0.8297, 0.1117], ["Mo", 0.3246, 0.4953, 0.0543], ["S", 0.9915, 0.1626, 0.9969], ["S", 0.9929, 0.1626, 0.1113], ["Mo", 0.4932, 0.831, 0.0552], ["S", 0.1587, 0.4968, 0.9976], ["S", 0.1588, 0.4941, 0.1119], ["Mo", 0.4922, 0.3293, 0.055], ["S", 0.1588, 0.9951, 0.9974], ["S", 0.1571, 0.9958, 0.1108], ["Mo", 0.66, 0.6624, 0.0549], ["S", 0.3267, 0.3296, 0.9972], ["S", 0.3249, 0.3302, 0.1108], ["Mo", 0.825, 0.9958, 0.0544], ["S", 0.4927, 0.6632, 0.9986], ["S", 0.492, 0.6621, 0.1117], ["Mo", 0.6593, 0.163, 0.0554], ["S", 0.3258, 0.8292, 0.9982], ["S", 0.3269, 0.8306, 0.1124], ["Mo", 0.8258, 0.4957, 0.0559], ["S", 0.4925, 0.1627, 0.998], ["S", 0.4924, 0.1626, 0.1119], ["Mo", 0.992, 0.8292, 0.0549], ["S", 0.6604, 0.4953, 0.9986], ["S", 0.6585, 0.4958, 0.1126], ["Mo", 0.9923, 0.3294, 0.0545], ["S", 0.6588, 0.998, 0.9983], ["S", 0.66, 0.9965, 0.1123], ["O", 0.8491, 0.2931, 0.5965], ["Si", 0.231, 0.4776, 0.4483], ["O", 0.9306, 0.3454, 0.3999], ["N", 0.8227, 0.9141, 0.3363], ["Si", 0.0799, 0.912, 0.2574], ["O", 0.0249, 0.6002, 0.2436], ["O", 0.8968, 0.2716, 0.4901], ["O", 0.001, 0.5228, 0.5523], ["Si", 0.0556, 0.9427, 0.7325], ["O", 0.465, 0.3819, 0.8297], ["N", 0.2901, 0.9344, 0.4741], ["N", 0.3561, 0.1405, 0.668], ["N", 0.6524, 0.6467, 0.2702], ["Si", 0.8636, 0.2021, 0.4328], ["N", 0.9853, 0.039, 0.7507], ["O", 0.1162, 0.8046, 0.3958], ["Si", 0.0168, 0.4346, 0.5986], ["Si", 0.6434, 0.3891, 0.4793], ["O", 0.3068, 0.2941, 0.7367], ["Si", 0.4986, 0.1266, 0.6871], ["O", 0.9077, 0.0077, 0.5718], ["Si", 0.0264, 0.9703, 0.5519], ["O", 0.5717, 0.667, 0.3724], ["Si", 0.8504, 0.384, 0.3573], ["Si", 0.7403, 0.893, 0.8569], ["Si", 0.2426, 0.4962, 0.2456], ["N", 0.2706, 0.5194, 0.3852], ["N", 0.0304, 0.4271, 0.865], ["O", 0.4043, 0.4078, 0.5984], ["O", 0.1524, 0.0599, 0.4132], ["N", 0.6808, 0.9306, 0.2642], ["O", 0.2018, 0.3152, 0.4584], ["Si", 0.396, 0.7992, 0.6973], ["O", 0.845, 0.8233, 0.8565], ["O", 0.5617, 0.2286, 0.4621], ["Mg", 0.7499, 0.0667, 0.3223], ["O", 0.2867, 0.4889, 0.6624], ["O", 0.5976, 0.7785, 0.825], ["Si", 0.0693, 0.5699, 0.2969], ["Si", 0.6721, 0.5115, 0.384], ["Si", 0.7616, 0.8373, 0.2769], ["O", 0.7144, 0.3858, 0.3826], ["N", 0.6928, 0.4361, 0.5992], ["Si", 0.924, 0.4909, 0.8514], ["Si", 0.7849, 0.6556, 0.8623], ["O", 0.078, 0.9568, 0.6733], ["Mg", 0.1656, 0.5325, 0.8015], ["O", 0.6675, 0.8674, 0.9091], ["Mg", 0.0604, 0.0576, 0.3407], ["O", 0.1706, 0.0309, 0.5842], ["Mg", 0.3231, 0.8438, 0.3542], ["N", 0.3593, 0.5439, 0.7906], ["Mg", 0.3247, 0.762, 0.474], ["Si", 0.4936, 0.7036, 0.7807], ["N", 0.1241, 0.5354, 0.4694], ["O", 0.1732, 0.2182, 0.6439], ["N", 0.898, 0.6037, 0.8854], ["O", 0.7632, 0.7963, 0.6603], ["O", 0.7095, 0.8522, 0.4331], ["N", 0.0412, 0.5119, 0.6524], ["Si", 0.1044, 0.1469, 0.4513], ["N", 0.702, 0.0912, 0.4092], ["O", 0.215, 0.0218, 0.7557], ["O", 0.9008, 0.2207, 0.7482], ["N", 0.1879, 0.8782, 0.2242], ["Mg", 0.525, 0.663, 0.9037], ["O", 0.1676, 0.0916, 0.2715], ["Mg", 0.5621, 0.1686, 0.3967], ["N", 0.1179, 0.4471, 0.2928], ["O", 0.4256, 0.7924, 0.7563], ["Si", 0.3408, 0.1679, 0.7319], ["O", 0.3645, 0.5111, 0.296], ["O", 0.9578, 0.1246, 0.4286], ["O", 0.7898, 0.2613, 0.3183], ["O", 0.2261, 0.3471, 0.2239], ["O", 0.518, 0.7871, 0.6665], ["O", 0.7677, 0.3536, 0.8325], ["Si", 0.2132, 0.4169, 0.3358], ["N", 0.8234, 0.0505, 0.8272], ["O", 0.6331, 0.6303, 0.561], ["Mg", 0.9963, 0.2259, 0.8535], ["N", 0.1188, 0.3674, 0.5807], ["N", 0.5058, 0.1998, 0.7436], ["O", 0.3087, 0.1629, 0.1925], ["Si", 0.6586, 0.8086, 0.6952], ["O", 0.5353, 0.4005, 0.5198], ["Mg", 0.4841, 0.066, 0.5082], ["Si", 0.5651, 0.4623, 0.577], ["O", 0.0011, 0.5849, 0.8003], ["O", 0.1756, 0.2959, 0.8226], ["Si", 0.3357, 0.4239, 0.8351], ["N", 0.8137, 0.6821, 0.38], ["O", 0.7111, 0.944, 0.7315], ["O", 0.6093, 0.4902, 0.4393], ["Si", 0.4335, 0.6572, 0.4012], ["Si", 0.2331, 0.9625, 0.4213], ["O", 0.5406, 0.9235, 0.4872], ["N", 0.8174, 0.4762, 0.4888], ["Si", 0.5101, 0.4947, 0.2921], ["O", 0.1261, 0.4689, 0.7344], ["Mg", 0.1138, 0.2601, 0.7496], ["Si", 0.1891, 0.5612, 0.6836], ["N", 0.9599, 0.5602, 0.3419], ["O", 0.0797, 0.0616, 0.5013], ["Mg", 0.7777, 0.8061, 0.5918], ["Si", 0.2825, 0.237, 0.239], ["O", 0.6369, 0.5772, 0.8885], ["O", 0.5822, 0.1594, 0.5657], ["N", 0.4009, 0.6078, 0.4626], ["O", 0.4309, 0.956, 0.686], ["O", 0.9381, 0.8001, 0.5532], ["O", 0.0409, 0.8504, 0.3161], ["N", 0.2772, 0.6416, 0.2158], ["O", 0.6504, 0.2123, 0.6595], ["N", 0.911, 0.872, 0.2412], ["Mg", 0.4028, 0.4868, 0.7199], ["Si", 0.9607, 0.456, 0.4941], ["Si", 0.9791, 0.7228, 0.3587], ["Si", 0.1927, 0.7296, 0.2338], ["O", 0.8093, 0.478, 0.7333], ["O", 0.4387, 0.3457, 0.2617], ["Si", 0.2448, 0.3703, 0.6162], ["O", 0.977, 0.774, 0.7453], ["N", 0.458, 0.8218, 0.3971], ["O", 0.1601, 0.2574, 0.344], ["O", 0.2164, 0.7288, 0.3001], ["O", 0.3613, 0.0278, 0.3801], ["Si", 0.8455, 0.0573, 0.7642], ["O", 0.5493, 0.4447, 0.3427], ["Mg", 0.5504, 0.5864, 0.4931], ["Mg", 0.631, 0.371, 0.7836], ["Si", 0.7394, 0.7938, 0.3808], ["O", 0.3476, 0.4977, 0.8868], ["Si", 0.6037, 0.9263, 0.4335], ["Si", 0.8936, 0.6168, 0.7655], ["O", 0.5793, 0.6726, 0.735], ["Mg", 0.8626, 0.5946, 0.5552], ["Mg", 0.9308, 0.1894, 0.5567], ["O", 0.768, 0.5931, 0.8049], ["Si", 0.6853, 0.2765, 0.6024], ["Si", 0.1992, 0.0839, 0.6406], ["Mg", 0.9013, 0.3745, 0.7083], ["H", 0.6209, 0.9116, 0.234], ["H", 0.8967, 0.8827, 0.2051], ["H", 0.7094, 0.6208, 0.2474], ["H", 0.283, 0.0639, 0.1986], ["H", 0.7618, 0.2627, 0.832], ["H", 0.0943, 0.4654, 0.8948], ["H", 0.5312, 0.4424, 0.8565], ["H", 0.9142, 0.6095, 0.9219]]}, "definitions": "The barrier for holes is the channel's valence edge less the insulator's, and that for electrons is the insulator's conduction edge less the channel's. By our own rule, the glass's valence edge passes over one filled level for every 20 anions, which in oxides usually puts it 0.2 to 0.7 eV under the highest, and with nitrogen can put it further. Its conduction edge passes over up to as many empty levels that are spread over fewer than ten atoms.", "run_times": ["r²SCAN and HSE06 on the channel in our DFT code, 2 runs (3 to 12 atoms): 8 to 30 s each on 16 vCPUs (AMD EPYC, Intel Xeon).", "melt, quench and vibrations of the glass with PET-MAD, 6 runs (124 atoms): 2,067 to 3,829 s each on 4 vCPUs (AMD EPYC).", "r²SCAN relaxation of the glass in our DFT code, 6 runs (124 atoms): 126 to 551 s each on 16 vCPUs (AMD EPYC, Intel Xeon).", "levels of the glass in our DFT code, once with HSE06 and twice with dielectric-dependent PBE0, 6 runs (124 atoms): 183 to 362 s each on 16 vCPUs (AMD EPYC, Intel Xeon).", "melt and quench of the film with PET-MAD, 16 runs (150 atoms): 918 to 3,457 s each on 4 vCPUs (AMD EPYC, Intel Xeon).", "relaxation of the sheet on the film with PET-MAD and D3, 16 runs (186 atoms): 494 to 1,458 s each on 4 vCPUs (AMD EPYC).", "r²SCAN+rVV10 relaxation of the stack in our DFT code, 16 runs (186 atoms): 57 to 361 s each on 16 vCPUs (AMD EPYC, Intel Xeon)."]}